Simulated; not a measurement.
{"formula": "Zr2Al4C5", "space_group": "R-3m", "property": "Seebeck coefficient against doping and temperature", "of": {"carriers": "holes"}, "method": {"name": "Boltzmann equation at a constant relaxation time, on HSE06's bands with spin–orbit coupling, as our own script fitted them to its levels and r²SCAN's", "program": "The DFT code and BoltzTraP2 26.3.1", "known_error": "In our tests on five undoped semimetals at 300 K, it had the wrong sign in two, and missed the measured coefficients by 8 to 79 μV/K, while it gave another, Fe₂VAl, a false gap of about 1 eV. In later tests with the DFT code on ScAs and WSi₂, whose bands overlap by over 1 eV, it had the right signs, and missed their small coefficients by up to 7 μV/K. Our only test on a doped crystal whose bands overlap by over 0.1 eV in r²SCAN was Cu₃SbSe₄, which is really a semiconductor, and there it missed measured coefficients by up to 370 μV/K."}, "notes": ["Each mass is that of one parabolic band with as many holes and the same conductivity or Seebeck coefficient. Those are of the holes alone, and count the undoped crystal's own among them.", "The values without an axis are for grains of all orientations side by side.", "While one sign of carrier conducts, the coefficient depends on how the relaxation time changes with energy, and not on its length. The second set of values has scattering in proportion to the density of states, which in doped crystals missed measurements by more, nearly always falling short, and sometimes had the wrong sign. Among undoped semimetals it had the measured sign in CoSi, NbP, NbAs, TaAs and ScAs, but on r²SCAN's bands not in Fe₂VAl.", "Doping only moves the Fermi level in the static crystal's bands, which is crude at 10²¹ per cm³. Phonon drag and polarons are left out, and whether the crystal can be so doped or so heated isn't calculated.", "The remaining notes are on the crystal's structure and ground state.", "A measured crystal that otherwise matches it is reported with a distortion to a lower symmetry, which the calculated one lacks."], "caution": "Some of these results are doubtful; see the notes after them.", "structure": {"cell": {"a": 3.343, "c": 41.014}, "sites": [["Zr", "6c", 0, 0, 0.3665], ["Al", "6c", 0, 0, 0.0891], ["Al", "6c", 0, 0, 0.1891], ["C", "3a", 0, 0, 0], ["C", "6c", 0, 0, 0.1363], ["C", "6c", 0, 0, 0.2662]], "relaxed_in": "r²SCAN", "starting_structure": "a measured one from the Crystallography Open Database"}, "values": {"net_doping_per_cm3": [1e+18, 1e+19, 1e+20, 1e+21], "seebeck_coefficient_microvolt_per_K": {"300 K": [-10, -10, -11, -11], "600 K": [-18, -18, -18, -12], "900 K": [-21, -21, -21, -10]}, "seebeck_coefficient_with_scattering_by_density_of_states_microvolt_per_K": {"300 K": [-41, -41, -41, -19], "600 K": [-62, -62, -62, -42], "900 K": [-72, -72, -72, -56]}, "seebeck_coefficient_by_axis_microvolt_per_K": {"a": {"300 K": [-12, -12, -12, -10], "600 K": [-21, -21, -20, -12], "900 K": [-25, -25, -24, -10]}, "c": {"300 K": [0, 0, -3, -19], "600 K": [5, 5, 2, -18], "900 K": [16, 16, 13, -5]}}, "conductivity_over_relaxation_time_1e18_per_ohm_m_s": {"300 K": [83, 83, 82, 72], "600 K": [84, 84, 83, 75], "900 K": [87, 87, 86, 79]}, "conductivity_over_relaxation_time_by_axis_1e18_per_ohm_m_s": {"a": {"300 K": [110, 110, 110, 95], "600 K": [110, 110, 110, 99], "900 K": [120, 120, 120, 110]}, "c": {"300 K": [32, 32, 32, 27], "600 K": [29, 29, 29, 27], "900 K": [26, 26, 26, 26]}}, "undoped_seebeck_coefficient_microvolt_per_K": {"300 K": -10, "600 K": -18, "900 K": -21}, "undoped_seebeck_coefficient_with_scattering_by_density_of_states_microvolt_per_K": {"300 K": -41, "600 K": -62, "900 K": -72}, "undoped_seebeck_coefficient_by_axis_microvolt_per_K": {"a": {"300 K": -12, "600 K": -21, "900 K": -25}, "c": {"300 K": 1, "600 K": 5, "900 K": 16}}, "undoped_conductivity_over_relaxation_time_1e18_per_ohm_m_s": {"300 K": 83, "600 K": 84, "900 K": 87}, "undoped_conductivity_over_relaxation_time_by_axis_1e18_per_ohm_m_s": {"a": {"300 K": 110, "600 K": 110, "900 K": 120}, "c": {"300 K": 32, "600 K": 29, "900 K": 26}}, "undoped_carriers_of_each_sign_per_cm3": {"300 K": 7.1e+20, "600 K": 7.6e+20, "900 K": 8.4e+20}, "fermi_level_below_the_valence_band_top_eV": {"300 K": [0.29, 0.29, 0.3, 0.38], "600 K": [0.28, 0.28, 0.29, 0.37], "900 K": [0.27, 0.27, 0.28, 0.37]}, "conductivity_mass_in_electron_masses": {"300 K": [0.81, 0.81, 0.84, 1.1], "600 K": [0.89, 0.89, 0.92, 1.1], "900 K": [0.97, 0.97, 0.99, 1.1]}, "seebeck_mass_in_electron_masses": {"300 K": [0.89, 0.89, 0.9, 1.2], "600 K": [1.0, 1.0, 1.1, 1.3], "900 K": [1.2, 1.2, 1.2, 1.4]}, "overlap_of_these_bands_eV": 0.6}, "ground_state": {"method": "r²SCAN", "program": "dft", "energy_above_hull_meV_per_atom": 29, "magnetic_order": "none"}, "notes_on_the_results": {"notes": ["The bands are r²SCAN's, corrected by a fit to HSE06's own levels at 49 k-points. Near the edges the fit misses a point that is left out of it by about 8 meV, on average.", "The bands have an overlap of 0.60 eV, against an overlap of 0.71 eV in r²SCAN with spin–orbit coupling. A narrow gap or an overlap can change much with the method, and these results with it.", "Within 0.3 eV of their top, the valence bands have maxima at Γ (one valley), at Γ (one valley, 0.15 eV lower) and at Γ (one valley, 0.17 eV lower).", "BoltzTraP2 interpolated the bands from 686 k-points that symmetry leaves distinct, and misses further points in and around the overlap by about 3 meV.", "If the real crystal has a gap, even HSE06 may leave it too narrow or closed, since the structure was relaxed without one, which can move the bonds that set it.", "The undoped crystal's own electrons and holes change the coefficient by 10 μV/K or more up to 10²¹ per cm³ at 300 K, up to 10²¹ at 600 K and up to 10²¹ at 900 K, and the second set's often at heavier doping and lower temperature too. Those values, of which some even have their sign reversed, hang on the overlap, and on giving electrons and holes the same relaxation time.", "The undoped values hang on the overlap, and the coefficient above all on the assumption that electrons and holes have the same relaxation time.", "No doping that was calculated gives the coefficient the carriers' own sign, so they have no power factor.", "The remaining notes are on the crystal's structure and ground state.", "The crystal's relaxation began in space group R3m with 11 atoms in the primitive cell, and ended within 0.03 Å of the higher symmetry of space group R-3m."]}, "run_times": {"this_property": ["r²SCAN+SOC single point with band energies, 10 runs (11 atoms, 400 k-points): from 9 s (bands at 10 k-points) to 35 s (bands at 204 k-points) on 16 vCPUs (AMD EPYC), summing to 3.3 min.", "Gaussian-process model of a hybrid's correction to the bands, 3 runs: 2 s each on 4 vCPUs (AMD EPYC), summing to 6 s.", "HSE06+SOC single point with band energies, 2 runs (11 atoms, 64 k-points, light settings): 6.2 min (bands at 17 k-points) and 8.8 min (bands at 22 k-points) on 16 vCPUs (AMD EPYC).", "BoltzTraP2, band interpolation and Boltzmann transport (11 atoms, 9 bands, 686 irreducible k-points): 27 s on 4 vCPUs (AMD EPYC).", "BoltzTraP2, band interpolation and search for valleys (11 atoms, 9 bands, 686 irreducible k-points): 30 s on 4 vCPUs (AMD EPYC).", "Together these used 5.0 vCPU-hours."]}}